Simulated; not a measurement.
{"material": "amorphous SiO₂/largely crystalline HfO₂ with an oxide layer of 75% Gd and 25% Mg", "family": "dipole layers between amorphous silica and largely crystalline hafnia", "design": {"dopant": "Gd", "codopant": "Mg", "share": 25}, "added_cations_1e14_per_cm2": {"Gd": 5.44, "Mg": 1.81}, "method": "Learned potentials made this structure. NEP89 quenched the two films, and PET-MAD relaxed them, and then, with every mass set to 25 u, melted the middle of the stack at 5000 K, held it at 3200 K for 4.5 ps, cooled it to 1400 K in 9 ps and then to 100 K, and relaxed it. r²SCAN in VASP at 420 eV (PAW, Γ point, dipole correction) then relaxed it for up to 12 steps, towards 0.12 eV/Å. Atoms tagged 0 stayed where the potentials put them, and those tagged 2 moved as one body. A threshold shift is the vacuum step of a blank, which is the same stack with a layer of HfO₂, less this stack's. The learned potential is poor for open 4f shells, so it melted Y in place of Gd, and only the DFT relaxation tells the two apart. There Gd is trivalent, with its 4f electrons held in the core, so their levels are left out of the gap. Our DFT code has no PAW file of Eu, Gd or Yb with 4f in the core, so VASP calculated these cells. The undoped ones are our DFT code's.", "check_against_measurements": "This method missed its check: for six elements, differences between mean shifts were 0.32 V off, where 0.25 was allowed and predicting no change gives 0.44. That supports a large change's direction, and not its size. The other quantities are unchecked. Measured with Gd alone, in other stacks: about −0.35 V from a cap of unknown dose, though +0.11 V without the gate's silicon overlayer (Caraveo-Frescas et al., Applied Physics Letters, 2012).", "limits": "There is no silicon channel, gate metal or fixed charge, and the layer was put at the interface by hand. The potentials have no explicit long-range electrostatics. PET-MAD's energies favour large dipoles more than r²SCAN's do, so it probably exaggerates differences between layers. The slab's free faces can set its gap. The melt's height is fixed by an assumed volume for each oxide, which the added thickness mostly repeats.", "note": "This is one small glass. Its step scatters from glass to glass by 0.6 to 1.2 V, depending on the layer, so only the mean of many is a prediction. A state's shares are of its weight inside VASP's PAW spheres, and another division would give other shares.", "zero_of_the_shifts": "The blank only adds HfO₂ to HfO₂, which should shift nothing, yet its vacuum step lies 0.26 ± 0.05 V from that of the stack with no layer, for an unknown cause. So the zero of these shifts is unsure by about that much, and those from the blank were mostly more negative than the measured ones.", "threshold_shift_of_all_cells_V": {"mean": -0.456, "standard_error": 0.075, "cells": 126, "mean_from_the_stack_with_no_layer": -0.186}, "r2SCAN": {"vacuum_step_hafnia_less_silica_eV": -1.827, "slab_gap_eV": 3.81, "highest_filled_state_shares": {"Si": 0.01, "O": 0.95, "Hf": 0.02, "Gd": 0.02, "Mg": 0.0}, "lowest_empty_state_shares": {"Si": 0.0, "O": 0.15, "Hf": 0.85, "Gd": 0.0, "Mg": 0.0}, "threshold_shift_V": -0.026, "largest_force_left_eV_per_angstrom": 0.19, "dopants": {"Gd": {"effective_coordination_number": 5.46, "oxygen_bond_angstrom": 2.271, "share_of_its_oxygens_on_Si": 0.39, "share_of_its_oxygens_on_Hf": 0.74}, "Mg": {"effective_coordination_number": 4.42, "oxygen_bond_angstrom": 2.075, "share_of_its_oxygens_on_Si": 0.56, "share_of_its_oxygens_on_Hf": 0.67}}, "Si_O_Si_bridges": 43, "oxygens_on_one_Si": 10, "O_O_bonds": 0}, "structure_from_the_learned_potentials": {"cell_angstrom": [10.5, 10.5, 29.0], "elements": "Si Si Si O O O O O Si O O O O O O O O O Si O Si O O O Si O O O O O Si O Si O O Si Si O Si Si Si O O O Si O O O Si O O Si O Si Si O O O O O O O O Si O O O Si Si O Si Si Hf O O Hf Hf O Hf O O O O O O Hf O Hf O Hf Hf O O Hf Hf O O O O Hf O O Hf O O O O Hf Hf Hf O Hf O O O O O Hf O O O O O Hf O Hf Hf O Hf O O O Hf O Hf O O O O O Hf O O O O O O Gd O Mg Gd Gd O O Gd Gd O O O Mg Gd O O", "tags": "1010001100100101101101001010101101011000111101100110110100011001010110001221222122211212222212121222111211211122111121211121212211112222212111211111111111111111111", "positions_angstrom": [[6.035, 7.798, 11.333], [5.356, 6.507, 5.978], [5.511, 1.669, 9.311], [4.18, 5.397, 5.817], [1.628, 4.806, 5.746], [1.114, 8.47, 7.912], [4.934, 2.643, 10.429], [7.15, 6.644, 11.624], [8.049, 5.33, 6.19], [6.78, 2.412, 8.643], [2.602, 0.937, 13.4], [6.089, 2.103, 6.126], [2.906, 4.525, 8.041], [3.814, 3.32, 12.627], [0.042, 10.028, 6.114], [8.634, 3.281, 11.634], [4.728, 7.477, 12.14], [6.75, 5.894, 5.385], [3.026, 5.568, 9.324], [7.524, 1.044, 12.257], [1.043, 8.726, 6.32], [5.672, 7.99, 9.771], [2.514, 9.02, 5.761], [9.442, 9.755, 8.446], [0.439, 1.659, 9.657], [4.476, 9.098, 7.664], [2.554, 9.199, 12.029], [7.927, 3.803, 6.698], [3.728, 9.163, 14.365], [8.487, 1.21, 6.895], [9.713, 4.16, 10.814], [0.274, 9.712, 13.334], [0.017, 8.71, 9.07], [0.17, 4.825, 11.995], [3.513, 2.834, 6.105], [3.482, 10.057, 13.073], [8.958, 1.661, 11.835], [0.571, 7.324, 5.66], [4.574, 1.642, 6.478], [4.758, 7.742, 8.498], [4.754, 3.882, 11.439], [0.317, 3.286, 10.012], [6.024, 0.376, 10.115], [4.872, 0.223, 12.474], [0.358, 5.767, 6.099], [1.756, 1.319, 10.466], [0.531, 9.227, 10.506], [5.62, 6.753, 7.561], [9.351, 6.058, 8.625], [1.706, 5.863, 10.265], [8.906, 5.03, 9.768], [4.083, 9.208, 6.084], [4.11, 5.01, 10.414], [1.364, 6.014, 11.858], [9.804, 0.37, 7.318], [9.682, 7.388, 9.426], [4.896, 7.964, 5.359], [0.142, 5.61, 7.72], [4.504, 1.344, 8.082], [9.562, 1.118, 10.434], [8.306, 5.502, 13.64], [0.369, 1.413, 8.022], [4.37, 0.25, 5.66], [6.864, 5.627, 12.846], [9.456, 5.36, 5.363], [0.511, 7.359, 12.322], [3.315, 7.041, 8.665], [0.936, 9.008, 12.078], [6.291, 0.105, 11.696], [8.207, 6.273, 7.511], [3.06, 4.377, 6.418], [7.349, 2.369, 7.107], [4.489, 4.737, 19.576], [9.777, 5.117, 23.585], [6.28, 7.924, 23.64], [8.006, 0.139, 19.494], [1.03, 9.075, 23.209], [9.779, 10.367, 23.586], [8.027, 3.824, 23.214], [6.129, 4.359, 12.15], [1.029, 7.605, 21.818], [1.027, 5.08, 21.627], [2.777, 5.117, 23.58], [2.876, 3.55, 19.373], [8.009, 1.378, 17.877], [2.779, 1.241, 22.11], [4.243, 8.642, 18.632], [8.03, 9.074, 23.213], [6.275, 2.674, 23.641], [6.278, 1.238, 22.116], [1.028, 3.825, 23.208], [8.026, 2.353, 21.827], [4.604, 5.947, 18.062], [2.779, 6.491, 22.11], [7.974, 4.997, 19.508], [4.537, 10.33, 21.628], [1.258, 8.602, 18.37], [2.779, 7.927, 23.636], [4.534, 5.081, 21.629], [4.529, 3.825, 23.211], [6.608, 9.284, 19.026], [0.972, 5.9, 17.78], [0.801, 10.127, 19.509], [8.029, 7.604, 21.824], [7.831, 6.33, 17.968], [7.705, 4.161, 16.092], [8.028, 5.078, 21.63], [1.714, 4.634, 15.931], [7.455, 6.177, 15.765], [2.703, 1.967, 17.785], [4.531, 7.605, 21.822], [9.776, 1.239, 22.113], [2.757, 0.63, 19.804], [9.809, 6.181, 19.94], [2.53, 1.112, 15.977], [6.077, 7.476, 16.392], [8.028, 10.328, 21.631], [5.971, 7.493, 18.34], [6.278, 5.115, 23.587], [1.803, 3.294, 14.399], [2.497, 5.798, 12.913], [9.06, 7.359, 15.746], [1.027, 10.33, 21.626], [9.89, 2.175, 17.742], [9.782, 7.926, 23.636], [4.711, 10.422, 19.442], [4.532, 9.075, 23.211], [1.026, 2.354, 21.819], [1.024, 4.763, 19.406], [3.533, 3.46, 16.496], [6.276, 6.293, 20.056], [0.886, 0.881, 17.979], [6.28, 6.488, 22.114], [4.529, 2.355, 21.821], [9.778, 6.49, 22.112], [6.279, 10.365, 23.589], [2.78, 10.367, 23.579], [6.276, 1.086, 20.096], [2.776, 2.677, 23.634], [2.741, 6.32, 15.811], [3.657, 2.276, 14.767], [9.541, 3.776, 19.052], [9.779, 2.676, 23.638], [9.806, 1.124, 19.99], [10.108, 1.854, 12.996], [6.85, 9.114, 11.825], [9.934, 1.96, 15.78], [3.984, 7.048, 14.081], [6.297, 3.868, 19.027], [9.935, 6.766, 14.07], [1.778, 2.678, 12.177], [9.847, 7.455, 17.93], [5.545, 2.066, 15.137], [2.69, 6.099, 19.939], [2.796, 7.21, 17.844], [9.232, 3.542, 14.452], [9.421, 9.218, 19.157], [4.627, 1.284, 17.995], [1.097, 3.426, 17.583], [0.751, 0.782, 14.552], [6.28, 2.601, 17.022], [6.019, 6.072, 14.175], [0.01, 5.142, 15.053]]}, "structure_after_r2SCAN": {"cell_angstrom": [10.5, 10.5, 29.0], "elements": "Si Si Si O O O O O Si O O O O O O O O O Si O Si O O O Si O O O O O Si O Si O O Si Si O Si Si Si O O O Si O O O Si O O Si O Si Si O O O O O O O O Si O O O Si Si O Si Si Hf O O Hf Hf O Hf O O O O O O Hf O Hf O Hf Hf O O Hf Hf O O O O Hf O O Hf O O O O Hf Hf Hf O Hf O O O O O Hf O O O O O Hf O Hf Hf O Hf O O O Hf O Hf O O O O O Hf O O O O O O Gd O Mg Gd Gd O O Gd Gd O O O Mg Gd O O", "tags": "1010001100100101101101001010101101011000111101100110110100011001010110001221222122211212222212121222111211211122111121211121212211112222212111211111111111111111111", "positions_angstrom": [[6.068, 7.795, 11.299], [5.356, 6.507, 5.978], [5.518, 1.638, 9.299], [4.18, 5.397, 5.817], [1.628, 4.806, 5.746], [1.114, 8.47, 7.912], [4.826, 2.56, 10.397], [7.107, 6.559, 11.479], [8.049, 5.33, 6.19], [6.78, 2.412, 8.643], [2.634, 0.905, 13.228], [6.089, 2.103, 6.126], [2.906, 4.525, 8.041], [3.853, 3.31, 12.637], [0.042, 10.028, 6.114], [8.668, 3.233, 11.623], [4.789, 7.56, 12.173], [6.75, 5.894, 5.385], [3.014, 5.565, 9.31], [7.557, 1.001, 12.24], [1.043, 8.726, 6.32], [5.655, 8.018, 9.764], [2.514, 9.02, 5.761], [9.442, 9.755, 8.446], [0.443, 1.614, 9.629], [4.476, 9.098, 7.664], [2.559, 9.105, 12.008], [7.927, 3.803, 6.698], [3.72, 9.189, 14.354], [8.487, 1.21, 6.895], [9.732, 4.128, 10.792], [0.271, 9.632, 13.33], [0.017, 8.71, 9.07], [0.167, 4.8, 11.975], [3.513, 2.834, 6.105], [3.513, 10.002, 13.0], [8.977, 1.594, 11.762], [0.571, 7.324, 5.66], [4.574, 1.642, 6.478], [4.758, 7.742, 8.498], [4.742, 3.818, 11.383], [0.351, 3.24, 10.024], [6.1, 0.363, 10.08], [4.918, 0.102, 12.385], [0.358, 5.767, 6.099], [1.758, 1.221, 10.402], [0.525, 9.215, 10.507], [5.62, 6.753, 7.561], [9.351, 6.058, 8.625], [1.682, 5.837, 10.234], [8.928, 4.988, 9.74], [4.083, 9.208, 6.084], [4.083, 4.972, 10.402], [1.368, 5.986, 11.834], [9.804, 0.37, 7.318], [9.682, 7.384, 9.429], [4.896, 7.964, 5.359], [0.142, 5.61, 7.72], [4.504, 1.344, 8.082], [9.527, 1.098, 10.332], [8.262, 5.454, 13.49], [0.369, 1.413, 8.022], [4.37, 0.25, 5.66], [6.843, 5.504, 12.664], [9.456, 5.36, 5.363], [0.493, 7.314, 12.283], [3.315, 7.041, 8.665], [0.941, 8.954, 12.063], [6.352, 0.045, 11.652], [8.207, 6.273, 7.511], [3.06, 4.377, 6.418], [7.349, 2.369, 7.107], [4.299, 4.589, 19.336], [9.558, 4.932, 23.33], [6.062, 7.738, 23.385], [7.804, -0.035, 19.243], [0.812, 8.89, 22.954], [9.56, 10.182, 23.331], [7.809, 3.639, 22.959], [6.201, 4.216, 11.935], [0.81, 7.42, 21.564], [0.809, 4.895, 21.372], [2.559, 4.932, 23.326], [2.673, 3.413, 19.166], [7.865, 1.197, 17.639], [2.56, 1.056, 21.856], [4.096, 8.473, 18.487], [7.812, 8.889, 22.959], [6.057, 2.489, 23.386], [6.059, 1.053, 21.861], [0.81, 3.64, 22.954], [7.808, 2.168, 21.572], [4.416, 5.801, 17.847], [2.561, 6.306, 21.856], [7.77, 4.849, 19.278], [4.318, 10.145, 21.373], [1.038, 8.536, 18.104], [2.561, 7.742, 23.381], [4.316, 4.896, 21.374], [4.31, 3.639, 22.956], [6.45, 9.152, 18.631], [0.786, 5.759, 17.594], [0.588, 10.013, 19.278], [7.811, 7.419, 21.57], [7.602, 6.165, 17.724], [7.606, 4.016, 15.894], [7.809, 4.892, 21.376], [1.582, 4.549, 15.793], [7.31, 6.009, 15.557], [2.519, 1.833, 17.593], [4.313, 7.42, 21.568], [9.558, 1.053, 21.858], [2.565, 0.486, 19.58], [9.576, 6.023, 19.714], [2.357, 1.045, 15.782], [5.816, 7.253, 16.109], [7.809, 10.143, 21.376], [5.788, 7.329, 18.074], [6.06, 4.93, 23.333], [1.658, 3.218, 14.26], [2.527, 5.766, 12.852], [8.844, 7.268, 15.565], [0.808, 10.145, 21.372], [9.712, 2.046, 17.532], [9.563, 7.741, 23.382], [4.517, 10.267, 19.202], [4.314, 8.89, 22.956], [0.808, 2.168, 21.565], [0.828, 4.604, 19.187], [3.404, 3.351, 16.366], [6.077, 6.158, 19.811], [0.704, 0.772, 17.773], [6.062, 6.303, 21.86], [4.311, 2.17, 21.566], [9.559, 6.304, 21.858], [6.061, 10.18, 23.335], [2.562, 10.182, 23.324], [6.079, 0.9, 19.849], [2.558, 2.492, 23.38], [2.596, 6.216, 15.661], [3.554, 2.235, 14.618], [9.33, 3.644, 18.825], [9.56, 2.491, 23.383], [9.592, 0.982, 19.753], [10.178, 1.748, 12.856], [6.972, 9.068, 11.754], [9.813, 1.843, 15.598], [4.028, 7.042, 14.12], [6.103, 3.724, 18.842], [9.83, 6.738, 13.948], [1.804, 2.692, 12.023], [9.642, 7.328, 17.71], [5.418, 1.945, 14.926], [2.48, 5.94, 19.724], [2.594, 7.119, 17.67], [9.233, 3.466, 14.241], [9.24, 9.076, 18.994], [4.418, 1.11, 17.763], [0.914, 3.299, 17.392], [0.73, 0.751, 14.436], [6.14, 2.429, 16.836], [5.933, 5.82, 13.975], [-0.088, 5.126, 14.948]]}, "run_times": ["melt and quench of 2 cells with the learned potential PET-MAD, 64 runs (163 atoms): 2,871 to 4,697 s each on 4 vCPUs (AMD EPYC).", "r²SCAN relaxation in VASP, 126 runs (163 atoms): 988 to 4,144 s each on 16 vCPUs (AMD EPYC, Intel Xeon).", "HSE06 single point in VASP, 4 runs (163 atoms): 1,244 to 1,640 s each on 16 vCPUs (AMD EPYC, Intel Xeon)."]}